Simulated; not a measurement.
{"formula": "CsGdHgTe3", "space_group": "Cmcm", "property": "relaxed structure and formation energy", "method": {"name": "r²SCAN+rVV10", "program": "dft"}, "notes": ["A learned potential took the relaxation's first steps, and DFT finished it. No distortion of lower symmetry was looked for, except any that an order of spins or orbitals brings, so the crystal may be unstable against one.", "The values with spin–orbit coupling rest on a further run, with no atom moved and the spins started along c. All the others leave it out.", "The hull is built from a list of measured and predicted phases of these elements, in the same method. Most of those were relaxed by a learned potential and then loosely by DFT, which in a few left the potential's cell as it was.", "A label such as Te1 counts that element's sites, in the structure's order.", "Our list of phases has no other structure of this formula, so none was compared.", "Its gap is called direct or indirect in the zone of the magnetic cell, which is twice as large as the crystal's primitive cell and folds its bands.", "The gap in r²SCAN+rVV10 is typically 20 to 30% too narrow, by our tests.", "With spin–orbit coupling a gap in r²SCAN+rVV10 is usually too narrow, so it needn't be nearer the real one than the gap without.", "r²SCAN+rVV10 can choose the wrong magnetic order, or give one to a crystal that really has none."], "caution": "Some of these results are doubtful; see the notes after them.", "structure": {"cell": {"a": 4.509, "b": 16.68, "c": 11.799}, "sites": [["Cs", "4c", 0, 0.25, 0.25], ["Gd", "4a", 0, 0, 0], ["Hg", "4c", 0, 0.5445, 0.25], ["Te", "4c", 0, 0.9351, 0.25], ["Te", "8f", 0, 0.3731, 0.5444]], "relaxed_in": "r²SCAN+rVV10", "before_relaxation": {"source": "a calculated one, made by putting other elements into a structure from the Materials Project or the Crystallography Open Database and relaxing it with the learned potential PET-OMat", "space_group": "Cmcm", "cell": {"a": 4.607, "b": 17.239, "c": 11.905}, "sites": [["Cs", "4c", 0, 0.2478, 0.25], ["Gd", "4a", 0, 0, 0], ["Hg", "4c", 0, 0.5405, 0.25], ["Te", "4c", 0, 0.9346, 0.25], ["Te", "8f", 0, 0.3783, 0.5447]]}}, "values": {"formation_energy_eV_per_atom": -1.184, "energy_above_hull_meV_per_atom": 0, "cohesive_energy_eV_per_atom": 3.4, "band_gap_eV": 1.36, "gap_is_direct": true, "least_direct_gap_eV": 1.36, "density_g_per_cm3": 6.54, "volume_Å3_per_atom": 36.98, "magnetic_order": "antiferromagnetic", "kind_of_order_is_decided_in_this_method": true, "net_moment_μB_per_formula_unit": 0.0, "formation_energy_with_spin_orbit_eV_per_atom": -1.188, "band_gap_with_spin_orbit_eV": 1.15, "dimensions_of_bonding": 3, "is_polar": false, "nearest_neighbours_Å": {"Hg–Te": 2.79, "Gd–Te": 3.14, "Cs–Te": 3.82}, "neighbours": {"Cs": "8 Te (2 at 3.82, 4 at 3.90 and 2 at 4.03 Å)", "Gd": "6 Te at 3.14 Å [GdTe₆ octahedron, angles 86 to 94°]", "Hg": "4 Te (2 at 2.79 and 2 at 2.90 Å) [HgTe₄ tetrahedron, angles 102 to 121°]", "Te1": "2 Hg at 2.90 Å, 2 Gd at 3.14 Å and 2 Cs at 3.82 Å", "Te2": "1 Hg at 2.79 Å, 2 Gd at 3.14 Å and 3 Cs (2 at 3.90 and 1 at 4.03 Å)"}, "shortest_distances_of_other_pairs_Å": {"Gd–Hg": 3.79}, "lowest_mixture_of_other_formulas": [{"formula": "CsGdTe2", "space_group": "P6_3/mmc", "share_of_atoms": 0.667, "formation_energy_eV_per_atom": -1.647, "structure_is_by_analogy": true}, {"formula": "HgTe", "space_group": "F-43m", "share_of_atoms": 0.333, "formation_energy_eV_per_atom": -0.161, "structure_is_from": "the Materials Project"}], "energy_above_that_mixture_meV_per_atom": -32}, "notes_on_the_results": {"notes": ["Through its 6 Te, Gd shares edges with 2 Gd and 4 Hg, and corners with 2 Gd (Gd–Te–Gd 140°). Through its 4 Te, Hg shares edges with 4 Gd, and corners with 2 Hg (Hg–Te–Hg 102°). That count leaves out Cs.", "The formation energy is relative to bcc Cs, ferromagnetic hcp Gd, solid Hg and trigonal Te.", "The relaxed crystal is itself among the listed phases, one from OQMD.", "Its band edges weren't searched for again with spin–orbit coupling, so its gap with that may be too wide."], "on_the_method": {"known_error": "On compounds with a large volume per atom in our tests, it missed measured formation enthalpies by 0.06 eV per atom and volumes by 1.7% on average. Its competing phases and elements may have used any of our builds. Put on one zero, their energies agreed within 0.13 meV per atom in nine of ten, but about one magnetic run in fifty ended in another state."}}, "run_times": {"relaxation_and_ground_state": ["r²SCAN+rVV10 single point, 6 runs (12 atoms, spin-polarised): from 19 s (24 k-points, light settings) to 37 s (24 k-points) on 4 vCPUs (Intel Xeon), summing to 2.4 min.", "r²SCAN+rVV10 single point, 7 runs (24 atoms, spin-polarised, light settings): from 8 s to 18 s (both of those: 12 k-points) on 16 vCPUs, summing to 82 s.", "r²SCAN+rVV10 relaxation, 4 runs (spin-polarised): from 15 s (12 atoms, 144 k-points, 2 steps) to 47 s (24 atoms, 72 k-points, 2 steps) on 16 vCPUs, summing to 97 s.", "r²SCAN+rVV10 single point with band energies, 3 runs (24 atoms, spin-polarised): from 16 s (8 k-points, bands at 10 k-points) to 3.5 min (72 k-points, bands at 54 k-points) on 16 vCPUs, summing to 4.4 min.", "r²SCAN+rVV10+SOC single point with band energies (24 atoms, 8 k-points, bands at 10 k-points): 50 s on 16 vCPUs (AMD EPYC).", "Together these used 2.3 vCPU-hours."]}}